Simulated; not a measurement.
{"formula": "Ba2AlTaS6", "space_group": "R-3m", "property": "band gap", "method": {"name": "HSE06, without phonons or spin–orbit coupling, but for the values that name the coupling", "program": "dft", "known_error": "In our tests on 150 semiconductors to which it gave 1 to 4 eV, HSE06 missed the measured gap by 0.3 eV on average, and was up to about 1 eV too narrow in ionic ones."}, "notes": ["The change that spin–orbit coupling makes to the gap is from HSE06 made self-consistent with it."], "values": {"band_gap_eV": 1.22, "gap_type": "direct", "valence_top_at": "Γ", "conduction_bottom_at": "Γ", "least_direct_gap_eV": 1.22, "band_gap_with_spin_orbit_eV": 1.21, "least_direct_gap_with_spin_orbit_eV": 1.21}, "structure": {"cell": {"a": 6.841, "c": 34.133}, "sites": [["Ba", "6c", 0, 0, 0.1237], ["Ba", "6c", 0, 0, 0.2923], ["Al", "3a", 0, 0, 0], ["Al", "3b", 0, 0, 0.5], ["Ta", "6c", 0, 0, 0.414], ["S", "18h", 0.163, 0.837, 0.4579], ["S", "18h", 0.1642, 0.8358, 0.0405]], "relaxed_in": "r²SCAN", "starting_structure": "a calculated one from the Alexandria database"}, "ground_state": {"method": "r²SCAN", "program": "dft", "energy_above_hull_meV_per_atom": 88, "band_gap_eV": 0.74, "band_gap_with_spin_orbit_eV": 0.73, "magnetic_order": "none"}, "run_times": {"this_property": ["HSE06 single point, 3 runs (20 atoms): from 17 s (16 k-points) to 23 s (32 k-points) on 16 vCPUs (AMD EPYC), summing to 62 s.", "HSE06+SOC single point (20 atoms, 16 k-points): 88 s on 16 vCPUs (AMD EPYC).", "Together these used 40 vCPU-minutes."]}}